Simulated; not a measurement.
{"formula": "CrCo2Ir", "space_group": "Cmcm", "property": "electric field gradients and quadrupole couplings", "method": {"name": "r²SCAN", "program": "dft", "known_error": "These runs use the DFT code's usual PAW data, as the ground state did."}, "notes": ["The gradients are for atoms at rest. Vzz is the tensor's principal value of largest size. A coupling is the size of eQVzz/h, for the isotope's tabulated quadrupole moment Q (Stone, IAEA, INDC(NDS)-0833, 2021).", "Spin–orbit coupling is left out, which can move the gradients at and beside Ir. In our tests it moved some heavy elements' by next to nothing, and Bi's in Bi₂Se₃ by over half.", "The gradients are those of the magnetic state, whose order, uneven filling of the orbitals or slight distortion can give a site a gradient or an asymmetry that the structure's symmetry forbids. Where it makes a site's atoms differ, the largest is given. An NQR line leaves out the hyperfine field of that order, which would split it.", "The remaining notes are on the crystal's structure and ground state.", "r²SCAN puts the magnetic metals Cr, Fe and Co too low in energy beside many of their compounds, so one that has been made can seem unstable, most of all where that element is among its competing phases.", "r²SCAN can give a metal moments that are too large, or that the real one lacks, and can choose the wrong order."], "caution": "Some of these results are doubtful; see the notes after them.", "structure": {"cell": {"a": 5.167, "b": 9.026, "c": 4.169}, "sites": [["Cr", "4c", 0, 0.1682, 0.25], ["Co", "8g", 0.2483, 0.9219, 0.25], ["Ir", "4c", 0, 0.665, 0.25]], "relaxed_in": "r²SCAN", "starting_structure": "a calculated one from the Open Quantum Materials Database"}, "values": {"sites": {"Cr": {"Vzz_1e21_V_per_m2": 1.2, "asymmetry": 0.91, "isotope": "53Cr", "quadrupole_coupling_size_MHz": 4.34, "highest_NQR_line_MHz": 2.45}, "Co": {"Vzz_1e21_V_per_m2": 1.31, "asymmetry": 0.44, "isotope": "59Co", "quadrupole_coupling_size_MHz": 13.3, "highest_NQR_line_MHz": 2.78}, "Ir": {"Vzz_1e21_V_per_m2": 8.86, "asymmetry": 0.06, "Vzz_axis": "along a (towards a neighbouring Cr)", "isotope": "191Ir", "quadrupole_coupling_size_MHz": 175, "highest_NQR_line_MHz": 87.4}}}, "ground_state": {"method": "r²SCAN", "program": "dft", "energy_above_hull_meV_per_atom": 79, "magnetic_order": "ferrimagnetic"}, "notes_on_the_results": {"notes": ["By Löwdin's projections in the DFT code, Ir's d orbitals hold 8.04 electrons, and dxy + dx²−y² − (dxz + dyz)/2 − dz² is −0.02, with z along the axis of Vzz. These counts move charge from anions to cations, so they compare only between sites with like neighbours, and to about 0.03 electron. A positive imbalance makes Vzz more positive, but uneven p orbitals, which aren't counted, often outweigh it.", "The gradient at Ir is less sure than the known error says.", "At Cr and Co, a coarser mesh of k-points may change the gradient by up to a quarter, or by 0.04 × 10²¹ V/m² where it is small.", "Where the asymmetry is near 1, Vzz's sign and axis say little."]}, "run_times": {"this_property": ["r²SCAN single point with electric field gradients (8 atoms, 4,000 k-points, spin-polarised): 3.0 min on 16 vCPUs (Intel Xeon).", "r²SCAN single point with electric field gradients on a coarser k-mesh as a check (8 atoms, 1,872 k-points, spin-polarised): 1.7 min on 16 vCPUs (Intel Xeon).", "r²SCAN single point (8 atoms, 864 k-points, spin-polarised): 46 s on 16 vCPUs (AMD EPYC).", "Together these used 88 vCPU-minutes."]}}